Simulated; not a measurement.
{"property": "capture of carriers at a defect's level", "host": "wurtzite GaN", "formula": "GaN", "space_group": "P6_3mc", "defect": "Cd on a site of Ga next to an interstitial F", "symbol": "Cd_Ga–F_i", "level": "(-1/-2)", "series": ["Capture at the levels of Cd_Ga–F_i in wurtzite GaN", "Capture at the (-1/-2) level of Cd_Ga in wurtzite GaN, alone and with a neighbouring defect", "Capture at the (-1/-2) level of F_i in wurtzite GaN, alone and with a neighbouring defect"], "method": "Every value is calculated by DFT, and not measured, in our plane-wave PAW DFT code. Each is under its method's name: the screened hybrid HSE06; DD-r²SCAN, which is r²SCAN with a share of 1/ε∞ = 0.184 of unscreened exact exchange; the middle-range hybrid HISS; or plain r²SCAN, whose gap is too narrow. The cell has 156 sites, on r²SCAN's lattice, with one mean-value k-point and smooth cutoffs centred on 510 eV (HSE06 and HISS) and 570 eV (DD-r²SCAN and r²SCAN). Each charge's start came from a search of many sites, shapes and spins in r²SCAN and HSE06, on an earlier build. HSE06 relaxed those starts. To find two states that a downhill path joins, one charge's structure is then given the other charge and relaxed. Each method relaxed both states at those spins, and followed each along the line through the minima, with closed shells kept unpolarised. Lower electronic states were searched for at both minima's structures, and not at the other points. The points take a looser SCF tolerance than the default, which moved a test's energy by under 0.2 meV. Where the carrier leaves its orbital on the defect, the difference of the two curves is extended as a straight line. Levels have Kumagai and Oba's correction (Phys. Rev. B 89, 195205), and count from that method's own band edges. The ions beyond the cell are added, as a second vibration that a point charge displaces, to the relaxation energies, Huang–Rhys factors, light, barriers and cross-sections. Cross-sections follow Alkauskas, Yan and Van de Walle (Phys. Rev. B 90, 075202), on each method's anharmonic curves. All take HSE06's electron–phonon coupling with the bands within 26 meV of the edge, uncorrected for the cell's charge, and a point charge's Sommerfeld factor at HSE06's harmonic mean mass. That analysis is by our own code. There is no spin–orbit coupling, dispersion term, vibrational entropy or narrowing of the gap by vibrations.", "lab_check": {"result": "This kind missed most of the marks that were set before it was compared with measurements. Only its levels passed. The figures are HSE06's, mostly for Si, Ge and GaN, and no gate oxide or silicon nitride was checked.", "levels": "Passed in HSE06 and DD-r²SCAN, and missed in the other two. 55 of 57 were found, and missed by 0.13 eV on average (10% of the gap), and by up to 0.67. DD-r²SCAN's missed by 0.13, HISS's by 0.18 and r²SCAN's by 0.28. Differences within a host missed by 0.14 eV, which is 90% of their mean size, though those over 0.2 eV had the right sign in 93% of pairs. The only three in oxides (Ga₂O₃ and ZnO) were all about 0.4 eV too shallow (34 to 71% of their depth). HSE06's gaps of GaN and AlN are 8% too narrow, and the other hybrids' 5 to 16% too wide. Oxides' gaps may be further off.", "relaxation_energies": "Missed. 20 were too large by 0.17 eV on average (53% of the measured mean), as an offset and not a factor, and the other hybrids' were larger still. In GaN about 0.07 eV of that comes from how the measured ones are defined. Changes within a host were good to 28%, and those over 0.1 eV had the right sign in 96% of pairs. Ten phonon energies were 37% too low, largely as they leave out the ions beyond the cell.", "light": "Missed. All 16 energies were too low, by 0.45 eV on average (17%; DD-r²SCAN's missed by 12% and HISS's by 11%) and by up to 1.3 in ZnO, though changes over 0.2 eV within a host all had the right sign. Ten widths in GaN were within 11% on average, but their order was unreliable.", "cross_sections": "Missed badly. 30 of 44 got a value. The 16 that release under three times their relaxation energy were off by a median factor of 10, and by up to 10⁵. The other 14 were off by a median factor of about 6,000, and by up to 10¹⁰ or more, nearly all too low, as were all 7 at attractive centres.", "barriers": "Missed. The cross-sections' own had a value for only 11, which missed by 0.02 eV on average, or as much as their size. Of the 16 classical barriers on the curves, 8 were under 0.1 eV, and the rest were 0.12 to 2.3 eV. So a high barrier or a small cross-section here doesn't show that the real capture is slow."}, "known_error": "A random sample, of 69 levels of 25 defects, was repeated in HSE06 in a cell about twice as large, at one k-point. In gaps over 2 eV the levels moved by 0.3% of the gap on average, the relaxation energies by 1.5% of their mean and the barriers by 5% of theirs. In narrower gaps those were 1.3%, 7% and 27%, the last mostly in a few cases. Cross-sections typically moved under twofold, but at worst by over 10⁵ (in Ge). By the later, fuller set of those repeats, about one in nine distances between the minima, and one in seven Huang–Rhys factors, moved by 10% or more. Searching 26 crossings in all coordinates changed their barriers by about 20% of their mean, and lowered 5 by over 0.1 eV. In a small cell, VASP's HSE06 repeated 172 sums of the two relaxation energies to 0.3% of their mean in the wider gaps, and to 0.5% in the narrower. In one more it ended in another electronic state, and was 55% higher. A barrier that rests on an extended curve is rough. Searching 61 defects again, with three times the random moves, found a lower state at 7 of their 183 stable charges (4%).", "definitions": "Q is the mass-weighted distance along the straight line from the higher charge's minimum (x = 0) to the lower's (x = 1). A charge's relaxation energy is its energy at the other's structure above its own minimum. Its phonon energy is from the cell's curvature along Q about that minimum, and its Huang–Rhys factor counts the phonons in its relaxation. A barrier on the curves is the least classical energy at which the two states meet, with the carrier at its band's edge. Tunnelling or a crossing off the line can make a real activation energy far lower, and a repulsive centre's field adds to it. Marcus's is (released − λ)²/4λ, for the mean relaxation energy λ, where the two are within twofold. A capture is inverted if it releases more than the final charge's relaxation energy. Light's energies are vertical ones, between the level and that band's edge. They're given where they lie in the gap and both charges keep the carrier on the defect, and don't show that it glows. A width is at half height, for a Gaussian. It takes one vibration along the line for all those in the cell, and so is narrower than they would give wherever soft and stiff ones both take part. A cross-section is for direct capture by many phonons alone, into one final structure, and is the coefficient over √(3kT/m), with the density-of-states mass. It leaves out capture through excited or hydrogen-like states, other vibrations, Auger capture and light, so a real one can be far larger. The carrier is taken to be in its band, though many oxides trap holes by themselves. A host's atom between the sites, with an empty site beside it, has sometimes just swung aside by about 1 Å, with its bonds whole. A small v is a vacancy.", "notes_with_values_in_HSE06_unless_they_name_another_method": ["Some of these results are doubtful; see the notes after them."], "band_gap_eV": {"HSE06": 3.21, "DD-r²SCAN": 3.69, "HISS": 4.06, "r²SCAN": 2.36}, "level_above_valence_band_eV": {"HSE06": 1.2, "DD-r²SCAN": 1.47, "HISS": 1.59, "r²SCAN": 0.76}, "distance_between_the_minima_u½Å": {"HSE06": 2.38, "DD-r²SCAN": 2.4, "HISS": 2.7, "r²SCAN": 1.82}, "longest_move_of_an_atom_Å": {"HSE06": 0.22, "DD-r²SCAN": 0.23, "HISS": 0.26, "r²SCAN": 0.17}, "part_of_each_relaxation_energy_from_ions_beyond_the_cell_eV": 0.14, "states": [{"charge": -1, "net_spin_μB": 1, "structure_in_HSE06": "One Cd lies on a 4-fold site of Ga, with 4 N at 2.15 to 2.52 Å and 1 F at 2.37 Å. One F lies between the sites, with 4 Ga at 1.98 to 2.51 Å, 5 N at 2.25 to 2.53 Å and 1 Cd at 2.37 Å. Those two atoms are 2.37 Å apart.", "relaxation_energy_eV": {"HSE06": 0.55, "DD-r²SCAN": 0.62, "HISS": 0.78, "r²SCAN": 0.27}, "phonon_energy_meV": {"HSE06": 26, "DD-r²SCAN": 27, "HISS": 27, "r²SCAN": 25}, "Huang_Rhys_factor": {"HSE06": 17.0, "DD-r²SCAN": 19.0, "HISS": 25.0, "r²SCAN": 6.8}}, {"charge": -2, "net_spin_μB": 0, "structure_in_HSE06": "One Cd lies on a 4-fold site of Ga, with 4 N at 2.19 to 2.22 Å and 1 F at 2.53 Å. One F lies between the sites, with 5 Ga at 1.99 to 2.58 Å, 6 N at 2.32 to 2.45 Å and 1 Cd at 2.53 Å. Those two atoms are 2.53 Å apart. Only an atom's twelve nearest neighbours are counted, and others may be as near as the last.", "relaxation_energy_eV": {"HSE06": 0.95, "DD-r²SCAN": 0.98, "HISS": 1.14, "r²SCAN": 0.66}, "phonon_energy_meV": {"HSE06": 38, "DD-r²SCAN": 38, "HISS": 38, "r²SCAN": 38}, "Huang_Rhys_factor": {"HSE06": 23.0, "DD-r²SCAN": 23.0, "HISS": 28.0, "r²SCAN": 15.0}}], "electron_capture": {"reaction": "Cd_Ga–F_i(-1) + e⁻ → Cd_Ga–F_i(-2)", "centre": "repulsive", "energy_released_eV": {"HSE06": 2.01, "DD-r²SCAN": 2.22, "HISS": 2.47, "r²SCAN": 1.6}, "Marcus's_barrier_eV": {"HSE06": 0.54, "DD-r²SCAN": 0.63, "HISS": 0.59}, "emitted_light_eV": {"HSE06": 1.07, "DD-r²SCAN": 1.24, "HISS": 1.33, "r²SCAN": 0.94}, "its_width_at_0_K_eV": {"HSE06": 0.49, "DD-r²SCAN": 0.5, "HISS": 0.52, "r²SCAN": 0.45}, "absorbed_light_that_frees_the_carrier_eV": {"HSE06": 2.56, "DD-r²SCAN": 2.83, "HISS": 3.25, "r²SCAN": 1.87}, "direct_multiphonon_cross_section_at_300_K_cm²": {"HSE06": 2.5e-20, "DD-r²SCAN": 4.1e-21, "HISS": 2.6e-21, "r²SCAN": 4.1e-20}, "its_range_among_the_hybrids_in_decades": 1.0, "in_HSE06": {"coupling_eV_per_u½Å": 0.019, "coupling_taken_at": "Cd_Ga–F_i(-1)", "Sommerfeld_factor_at_300_K": 0.034, "coefficient_at_300_K_cm³_per_s": 6.6e-13, "cross_section_cm²": {"150 K": 9e-22, "450 K": 1.8e-19}, "its_activation_energy_near_300_K_eV": 0.13}}, "hole_capture": {"reaction": "Cd_Ga–F_i(-2) + h⁺ → Cd_Ga–F_i(-1)", "centre": "attractive", "energy_released_eV": {"HSE06": 1.2, "DD-r²SCAN": 1.47, "HISS": 1.59, "r²SCAN": 0.76}, "barrier_rests_on_an_extended_curve_in": "HSE06, DD-r²SCAN and HISS", "barrier_on_the_curves_eV": {"HSE06": "0.1 to 0.5, by where the extension begins", "DD-r²SCAN": "0.4 to 0.7, by where the extension begins", "r²SCAN": "not found, as the level stops moving"}, "Marcus's_barrier_eV": {"HSE06": 0.07, "DD-r²SCAN": 0.14, "HISS": 0.1}, "emitted_light_eV": {"HSE06": 0.65, "DD-r²SCAN": 0.86, "HISS": 0.81, "r²SCAN": 0.49}, "its_width_at_0_K_eV": {"DD-r²SCAN": 0.32, "HISS": 0.37, "r²SCAN": 0.28}, "absorbed_light_that_frees_the_carrier_eV": {"HSE06": 2.14, "DD-r²SCAN": 2.45, "HISS": 2.73, "r²SCAN": 1.42}, "doubts_on_the_cross_section": "An attractive centre often captures much faster through its hydrogen-like states.", "direct_multiphonon_cross_section_at_300_K_cm²": {"HISS": 2.1e-15}, "in_HSE06": {"coupling_eV_per_u½Å": 0.064, "coupling_taken_at": "Cd_Ga–F_i(-1)", "Sommerfeld_factor_at_300_K": 23.0}}, "agreement_between_methods": {"the_level_lies": {"in the gap's lower half": "HSE06, DD-r²SCAN, HISS and r²SCAN"}, "the_electron's_capture_is": {"inverted": "HSE06, DD-r²SCAN, HISS and r²SCAN"}, "the_hole's_capture_is": {"inverted": "HSE06, DD-r²SCAN, HISS and r²SCAN"}, "range_of_λ_among_the_hybrids_as_percent_of_its_mean": 26}, "atoms_in_HSE06": {"orbital_that_takes_the_carrier": "By Löwdin's projections at x = 0.5 and one k-point, which can make like atoms differ, it has 58% on N4 (mostly p) and 7% on N8 (mostly p), and 4% on the half of the atoms that is furthest from the defect.", "bonds_and_near_distances_that_change_most_Å_from_-1_to_-2": ["N4–Cd1 2.523 → 2.215", "Ga3–F1 2.165 → 1.986", "Cd1–F1 2.371 → 2.526", "Ga2–F1 2.080 → 1.987", "Ga1–N4 2.019 → 1.945", "Ga4–N4 1.957 → 1.907"], "columns": "atom | place at x = 0, in Å from the defect's middle | move to x = 1, in Å | moments at x = 0 and 1, in μB | Bader charges likewise", "nearest_atoms": ["Cd1 | -0.79 -0.34 0.82 | 0.09 -0.08 -0.02 | 0.04 0.00 | 1.05 1.03", "F1 | 0.79 0.34 -0.82 | 0.06 0.15 -0.16 | 0.04 0.00 | -0.84 -0.86", "Ga1 | 0.90 -1.34 -1.86 | -0.01 0.01 0.09 | 0.01 0.00 | 1.77 1.76", "Ga2 | -0.71 1.42 -1.76 | 0.01 0.01 -0.01 | 0.00 0.00 | 1.75 1.76", "N1 | -2.48 -1.45 0.08 | -0.03 0.00 0.01 | 0.02 0.00 | -1.64 -1.66", "N2 | -0.70 -0.44 2.96 | -0.02 0.01 0.03 | 0.03 0.00 | -1.64 -1.67", "Ga3 | 2.44 1.39 -1.75 | -0.01 0.01 -0.01 | 0.00 0.00 | 1.74 1.75", "N3 | -0.81 1.74 0.15 | 0.00 -0.04 0.01 | 0.00 0.00 | -1.63 -1.64", "N4 | 1.24 -1.66 0.10 | -0.16 0.10 0.05 | 0.66 0.00 | -1.26 -1.64", "N5 | 2.55 1.47 0.24 | 0.01 -0.01 0.01 | 0.00 0.00 | -1.65 -1.66", "N6 | -0.79 -0.47 -2.48 | -0.01 0.00 0.01 | 0.01 0.00 | -1.67 -1.68", "Ga4 | 2.55 -0.40 0.82 | -0.07 -0.04 -0.02 | 0.02 0.00 | 1.70 1.69", "N7 | 2.53 -0.44 -2.48 | 0.01 -0.01 0.00 | 0.00 0.00 | -1.69 -1.69", "N8 | 2.48 -4.14 0.18 | 0.02 -0.03 0.00 | 0.07 0.00 | -1.66 -1.70"]}, "curves_in_HSE06": {"columns": "x | Q in u½Å | the cell's energy in eV above its own minimum, of Cd_Ga–F_i(-1) | of Cd_Ga–F_i(-2). Brackets mark a point that the curve leaves out, as one charge's electrons are changing their state there or before it, and a dash one that wasn't obtained.", "points": ["-2.32 | -5.51 | 2.592 | (6.185)", "-1.70 | -4.03 | 1.398 | 4.537", "-1.12 | -2.65 | 0.603 | 3.042", "-0.55 | -1.31 | 0.146 | 1.774", "0.00 | 0.00 | 0.000 | 0.802", "0.25 | 0.59 | 0.029 | 0.470", "0.50 | 1.19 | 0.113 | 0.218", "0.75 | 1.78 | 0.247 | 0.057", "1.00 | 2.38 | (0.406) | 0.000", "1.40 | 3.32 | (0.624) | 0.165", "1.74 | 4.14 | – | 0.634", "2.07 | 4.92 | – | 1.440", "2.38 | 5.66 | – | 2.650"]}, "host_crystal": {"primitive_cell_Å": ["3.1839 0.0000 0.0000", "-1.5920 2.7574 0.0000", "0.0000 0.0000 5.1846"], "supercell_matrix": [[3, -1, 1], [-2, -3, 2], [1, -2, -2]], "nearest_image_Å": 12.6, "means_over_directions_in_r²SCAN": {"optical_permittivity": 5.43, "static_permittivity": 9.95, "mean_longitudinal_optical_phonon_meV": 91}, "masses_of_one_band_and_valley_in_HSE06": {"electron": {"density_of_states": 0.2, "harmonic_mean": 0.2}, "hole": {"density_of_states": 1.4, "harmonic_mean": 0.51}}}, "notes_on_the_results": {"notes_with_values_in_HSE06_unless_they_name_another_method": ["In the search for starts this pair at -2 lay above its separated parts at every Fermi level, so there it isn't bound, and would last only while they can't move.", "In HSE06 the range of the hole's barrier includes an extension from a point at which two orbitals seem to mix, which tends to be too high.", "In HSE06 the carrier changes its orbital on the defect between the minima. The curves keep to one orbital, so barriers beyond that change are less sure.", "In r²SCAN the level stops moving along the line before it reaches the valence band. An excited state, which an extended curve may follow, or other motions could still take it there, so this doesn't show that holes are captured slowly."]}, "run_times": ["HSE06 relaxation and search for lower electronic states in our DFT code, 3 runs (157 atoms): 20 to 24 s each on one H100.", "HSE06 in our DFT code: both charges' relaxations, the points of both curves, and the searches for lower electronic states (157 atoms): 247 s on one H100.", "HSE06 relaxation of the perfect supercell, and band edges in the primitive cell, in our DFT code (156 atoms): 16 s on one H200.", "HSE06 electron–phonon couplings with the band edges in our DFT code (157 atoms): 153 s on one H100.", "DD-r²SCAN in our DFT code: both charges' relaxations, the points of both curves, and the searches for lower electronic states (157 atoms): 236 s on one H100.", "DD-r²SCAN relaxation of the perfect supercell, and band edges in the primitive cell, in our DFT code (156 atoms): 23 s on one H200.", "HISS in our DFT code: both charges' relaxations, the points of both curves, and the searches for lower electronic states (157 atoms): 218 s on one H100.", "HISS relaxation of the perfect supercell, and band edges in the primitive cell, in our DFT code (156 atoms): 27 s on one H200.", "r²SCAN in our DFT code: both charges' relaxations, the points of both curves, and the searches for lower electronic states (157 atoms): 1,269 s on 32 vCPUs (AMD EPYC 9755).", "r²SCAN relaxation of the perfect supercell, and band edges in the primitive cell, in our DFT code (156 atoms): 24 s on 32 vCPUs (AMD EPYC)."]}